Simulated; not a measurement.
{"reaction": "[Ga(OH)3]2 → 2 Ga(OH)3", "what": "Splitting the dimer of trihydroxogallium, in the gas", "ligands": {"OH": "hydroxo"}, "about": "Each species is calculated as one uncharged molecule in vacuum, in its lowest form found, whatever its form in a real solid, liquid or vapour. Molecules are chosen to fill series, and some have never been made.", "series": ["Splitting the dimer of M(OH)3, in the gas", "Splitting the dimer of GaZ3, in the gas"], "method": {"program": "The DFT code, in Gaussian basis sets, with all electrons and scalar relativity (X2C).", "structures": "Shapes, conformers and spins were searched with the learned potential OrbMol-v2. The lowest few of each spin were then relaxed in PBE0-D3(BJ), which also gave the harmonic vibrations. That used x2c-TZVPPall on C and H, and the energies' basis on other atoms.", "energies": "Single points on those structures, each with a search for lower electronic states, in x2c-TZVPPall (quadruple zeta from K on) with added diffuse functions, and with no counterpoise correction. Open shells are unrestricted, and so is a singlet where that lowers it. Each species has the spin that is lowest in ωB97M-V, which is the main method. ωB97M(2) is a double hybrid.", "CCSD(T)": "On restricted Hartree–Fock orbitals, in x2c-TZVPPall, plus MP2's change on going to x2c-QZVPPall with added diffuse functions. Hf to Hg instead have cc-pwCVTZ-PP and cc-pwCVQZ-PP, with core potentials. The valence is correlated, with any shells just under it, and the rest is frozen. It isn't extrapolated to a complete basis.", "thermal_terms": "An ideal gas at 1 bar, of rigid rotors with PBE0-D3(BJ)'s unscaled harmonic vibrations. The entropy of modes under about 100 cm⁻¹ is damped by Grimme's formula. Only one conformer counts, so entropies and free energies of floppy molecules are rough. All the methods share these terms, and the spin–orbit shift.", "charges_and_bond_orders": "Intrinsic charges and spin populations come from the DFT code's own form of intrinsic atomic orbitals, and bond orders are Wiberg–Mayer indices in similar orbitals.", "spin_orbit_coupling": "Only degenerate radicals' first-order lowering is counted, from their PBE0 orbitals, or for a free atom from the DFT code's built-in PBE atom."}, "check_against_measurements": "This reaction counts as unchecked, as the check had too few cases like it. On 20 measured enthalpies of splitting dimers (halides of Li, Na, K, Al, Ga, In, Sn and Fe, and Al2Me6), ωB97M-V is off by a mean of 5 kJ/mol (3.1%), and passes the marks that were set beforehand.", "check_of_the_search": "Of 139 random reactions that were searched again, with 2.5 times the effort and other random starts, 0 of 263 species and 2 of 32 saddles came out over 4 kJ/mol lower. The largest fall in a barrier was 41 kJ/mol (13%). The reaction enthalpies moved by a mean of 0.1 kJ/mol (0.04%). That leaves out 1 whose repeat hadn't ended.", "products_less_reactants": {"enthalpy_at_298_K_kJ_per_mol": {"ωB97M-V": 178.9, "PBE0-D3(BJ)": 173.2, "r²SCAN-D4": 181.2, "ωB97M(2)": 177.7, "CCSD(T)": 182.8}, "agreement": "The 5 values agree on its sign. They span 10 kJ/mol, or 5% of ωB97M-V's.", "its_parts_kJ_per_mol": {"ωB97M-V electronic energy": 184.1, "spin–orbit shift": 0.0, "PBE0-D3(BJ) zero-point energy": -4.6, "heating to 298 K": -0.6}, "PBE0-D3(BJ)_entropy_at_298_K_J_per_mol_K": 158, "ωB97M-V_Gibbs_energy_at_1_bar_kJ_per_mol": {"298 K": 132, "500 K": 98, "700 K": 65}, "D3(BJ)_dispersion's_part_of_PBE0's_value_kJ_per_mol": 11.4}, "ceilings_on_the_rate": {"method": "A rough ceiling, as no path was searched: the equilibrium constant, times the rate at which the two products would rejoin if every collision of hard spheres 5 Å across did so, and at most kT/h. A barrier to rejoining, a change of spin or the need to line up makes the real rate lower, perhaps by powers of ten. It's the forward rate alone, in the high-pressure limit, so a small molecule at a reactor's pressure can be far slower, and a surface far faster. The rates aren't checked against measurements, and an error of 10 kJ/mol changes one 8-fold at 300 °C. The methods share their entropies, whose error can be tenfold too, and isn't in the spread.", "200 °C": {"log10_of_the_rate_per_s": {"ωB97M-V": -1.9, "PBE0-D3(BJ)": -1.3, "r²SCAN-D4": -2.2, "ωB97M(2)": -1.8, "CCSD(T)": -2.4}, "spread_across_methods_in_powers_of_ten": 1.1, "in_ωB97M-V": {"set_by": "the products' parting", "ΔH_kJ_per_mol": 176, "log10_of_the_prefactor_of_exp(−ΔH/RT)_per_s": 17.5}}, "300 °C": {"log10_of_the_rate_per_s": {"ωB97M-V": 1.5, "PBE0-D3(BJ)": 2.0, "r²SCAN-D4": 1.3, "ωB97M(2)": 1.6, "CCSD(T)": 1.2}, "spread_across_methods_in_powers_of_ten": 0.9, "in_ωB97M-V": {"set_by": "the products' parting", "ΔH_kJ_per_mol": 174, "log10_of_the_prefactor_of_exp(−ΔH/RT)_per_s": 17.4}}, "400 °C": {"log10_of_the_rate_per_s": {"ωB97M-V": 3.9, "PBE0-D3(BJ)": 4.4, "r²SCAN-D4": 3.7, "ωB97M(2)": 4.0, "CCSD(T)": 3.6}, "spread_across_methods_in_powers_of_ten": 0.7, "in_ωB97M-V": {"set_by": "the products' parting", "ΔH_kJ_per_mol": 173, "log10_of_the_prefactor_of_exp(−ΔH/RT)_per_s": 17.3}}}, "species": [{"species": "[Ga(OH)3]2", "name": "trihydroxogallium dimer", "formula": "H6Ga2O6", "spin": "singlet", "starts_relaxed": {"by the learned potential": 72, "by DFT, until clearly higher": 5}, "in_PBE0-D3(BJ)": {"bonds_to_the_centre": [{"ligand": "OH", "count": 2, "binds": "bridging", "distances_Å": {"Ga–O": [1.926, 1.935]}, "sum_of_those_bonds'_orders": 0.94, "ligand's_intrinsic_charge_e": -0.37}, {"ligand": "OH", "count": 4, "distances_Å": {"Ga–O": 1.775}, "bond_order": 0.83, "relaxed_force_constant_N_per_m": 378, "ligand's_intrinsic_charge_e": -0.45}], "angles_degrees": {"O–Ga–O": [82, 107, 111, 112, 116, 122]}, "distance_between_the_centres_Å": 2.923, "bond_order_between_the_centres": 0.03, "centre's_charge_e": {"intrinsic": 1.27, "Bader": 1.95}, "dipole_moment_D": 0.0, "highest_filled_level_eV": -8.71, "orbital_gap_eV": 7.4, "zero_point_energy_kJ_per_mol": 220.2, "entropy_at_298_K_J_per_mol_K": 474, "strongest_harmonic_infrared_bands_[cm⁻¹,km/mol]": [[223, 214], [442, 304], [726, 276], [896, 312], [3924, 249]], "atoms_Å": "Ga 0.000 0.000 0.000; O 0.678 1.680 0.653; H 1.590 1.892 0.448; O 1.403 -1.011 -0.400; H 1.293 -1.522 -1.202; O -1.428 0.081 -1.054; H -1.967 0.861 -0.923; Ga 0.188 1.480 2.514; O -0.490 -0.200 1.861; H -1.402 -0.413 2.067; O -1.215 2.490 2.914; H -1.105 3.003 3.715; O 1.616 1.399 3.569; H 2.155 0.618 3.438"}}, {"species": "Ga(OH)3", "name": "trihydroxogallium", "formula": "H3GaO3", "spin": "singlet", "starts_relaxed": {"by the learned potential": 32, "by DFT, until clearly higher": 3}, "in_PBE0-D3(BJ)": {"bonds_to_the_centre": [{"ligand": "OH", "count": 3, "distances_Å": {"Ga–O": 1.766}, "bond_order": 0.86, "relaxed_force_constant_N_per_m": 394, "ligand's_intrinsic_charge_e": -0.44}], "angles_degrees": {"O–Ga–O": [120]}, "centre's_charge_e": {"intrinsic": 1.31, "Bader": 1.88}, "dipole_moment_D": 0.01, "highest_filled_level_eV": -9.06, "orbital_gap_eV": 7.77, "zero_point_energy_kJ_per_mol": 107.8, "entropy_at_298_K_J_per_mol_K": 316, "strongest_harmonic_infrared_bands_[cm⁻¹,km/mol]": [[171, 45], [312, 290], [734, 253], [877, 245], [3911, 202]], "atoms_Å": "Ga 0.000 0.000 0.000; O 1.540 -0.610 -0.611; H 2.002 0.014 -1.174; O -0.547 1.618 -0.447; H -1.394 1.851 -0.065; O -0.994 -1.009 1.055; H -0.606 -1.867 1.237"}}], "notes_on_the_results": {"remarks": ["The dimer is bridged by 2 OH."]}, "run_times": ["search over shapes, conformers and spins, with the learned potential OrbMol-v2, 2 runs (7 to 14 atoms): 32 to 129 s each on 4 vCPUs (AMD EPYC, Intel Xeon).", "PBE0-D3(BJ) relaxations and vibrations, in the DFT code (14 atoms): 831 s on 8 vCPUs (AMD EPYC).", "single points in four functionals, with PBE0's charges and bond orders, in the DFT code (14 atoms): 88 s on 8 vCPUs (AMD EPYC).", "PBE0-D3(BJ) relaxations and vibrations, in the DFT code (7 atoms): 171 s on 4 vCPUs (AMD EPYC).", "single points in four functionals, with PBE0's charges and bond orders, in the DFT code (7 atoms): 55 s on 4 vCPUs (AMD EPYC).", "CCSD(T) in a triple-zeta basis, and MP2 in a quadruple-zeta one, in the DFT code (14 atoms): 292 s on 16 vCPUs (AMD EPYC).", "CCSD(T) in a triple-zeta basis, and MP2 in a quadruple-zeta one, in the DFT code (7 atoms): 22 s on 8 vCPUs (AMD EPYC)."]}